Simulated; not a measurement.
{"formula": "C4H8N3O3P", "space_group": "P2_1", "property": "Bader charges", "method": {"name": "r²SCAN+rVV10, with Bader's analysis of the density", "program": "our DFT code", "known_error": "In our tests on over 100 crystals, our DFT code's and VASP's mean charges of an element differed by 0.01 e in the median, and by about 0.3 e at most, in perchlorates, where our DFT code's match a calculation with all the electrons."}, "notes": ["Sites are numbered by element in the order of the structure's list, and are given only where an element's atoms differ by 0.05 e or more.", "A Bader charge is not an oxidation state: in a salt it's usually smaller, and in an alloy it also counts how the atoms share the space.", "Our own script averages the atoms' charges, and gives any maximum of the density on a bond between two like atoms of a non-metal or metalloid to those atoms.", "The remaining notes are on the crystal's structure and ground state.", "In a crystal of molecules, the gap in r²SCAN+rVV10 was typically 35 to 45% narrower than by G₀W₀ in our tests."], "structure": {"cell": {"a": 4.38, "b": 16.748, "c": 4.761, "beta": 94.09}, "sites": [["C", "2a", 0.0502, 0, 0.4023], ["C", "2a", 0.0267, 0.1381, 0.7048], ["C", "2a", 0.1668, 0.622, 0.5348], ["C", "2a", 0.2333, 0.0796, 0.7868], ["H", "2a", 0.0122, 0.1931, 0.821], ["H", "2a", 0.0822, 0.4248, 0.9134], ["H", "2a", 0.0336, 0.297, 0.35], ["H", "2a", 0.23, 0.8903, 0.3123], ["H", "2a", 0.3342, 0.6662, 0.6104], ["H", "2a", 0.4035, 0.967, 0.7004], ["H", "2a", 0.3985, 0.0834, 0.9673], ["H", "2a", 0.538, 0.7773, 0.1038], ["P", "2a", 0.3394, 0.3182, 0.3189], ["O", "2a", 0.3474, 0.4024, 0.2044], ["O", "2a", 0.4766, 0.8037, 0.4057], ["O", "2a", 0.5534, 0.7565, 0.9055], ["N", "2a", 0.075, 0.9341, 0.254], ["N", "2a", 0.16, 0.5552, 0.683], ["N", "2a", 0.2423, 0.0119, 0.6367]], "relaxed_in": "r²SCAN+rVV10", "starting_structure": "a measured one from the Crystallography Open Database"}, "values": {"mean_charges_e": {"C": 0.7, "H": 0.26, "P": 3.66, "O": -1.52, "N": -1.33}, "charges_of_unlike_sites_e": {"C1": 1.71, "C2": 0.03, "C3": 0.58, "C4": 0.47, "H1": 0.12, "H2": 0.53, "H3": -0.59, "H4": 0.52, "H5": 0.13, "H6": 0.57, "H7": 0.15, "H8": 0.68, "O1": -1.54, "O2": -1.54, "O3": -1.49, "N1": -1.35, "N2": -1.27, "N3": -1.37}, "mean_basin_volumes_Å3": {"C": 8.8, "H": 4.4, "P": 3.8, "O": 17.9, "N": 15.2}}, "ground_state": {"method": "r²SCAN+rVV10", "program": "our DFT code", "energy_above_hull_meV_per_atom": 176, "magnetic_order": "none"}, "notes_on_the_results": {"notes": ["The remaining notes are on the crystal's structure and ground state.", "Its volume ends 7% smaller than in the measured structure from which it began. The calculation leaves out thermal and zero-point expansion."]}, "run_times": {"this_property": ["Our DFT code, r²SCAN+rVV10 single point with Bader charges (38 atoms, 120 k-points): 23 s on 16 vCPUs (AMD EPYC)."]}}